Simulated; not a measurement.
{"formula": "C7H19CoN12", "space_group": "P-1", "property": "band gap", "method": {"name": "HSE06, without phonons or spin–orbit coupling, but for the values that name the coupling", "program": "dft", "known_error": ""}, "notes": ["If this gap lies between the filled and the empty d levels of Co, HSE06 may overstate it, since in pyrite it sets such levels over 1 eV farther apart than GW does (Zhang and Jiang, 2021, Front. Chem. 9, 747972).", "Coordinates of k are in the reciprocal axes of the conventional cell.", "The remaining notes are on the crystal's structure and ground state.", "r²SCAN makes azides too stable beside N₂. So an azide can seem stable though the real one would release energy by giving off N₂."], "structure": {"cell": {"a": 8.678, "b": 8.74, "c": 9.406, "alpha": 106.12, "beta": 90.6, "gamma": 105.97}, "sites": [["Co", "2i", 0.1307, 0.2904, 0.2718], ["C", "2i", 0.2121, 0.9701, 0.2423], ["C", "2i", 0.2974, 0.6566, 0.3812], ["C", "2i", 0.3345, 0.3101, 0.0238], ["C", "2i", 0.3402, 0.0157, 0.1416], ["C", "2i", 0.4256, 0.6408, 0.2758], ["C", "2i", 0.4358, 0.1969, 0.1983], ["C", "2i", 0.4735, 0.4839, 0.2618], ["N", "2i", 0.0086, 0.2381, 0.0791], ["N", "2i", 0.0706, 0.7199, 0.6333], ["N", "2i", 0.0811, 0.6848, 0.9379], ["N", "2i", 0.0834, 0.0478, 0.232], ["N", "2i", 0.1103, 0.2287, 0.648], ["N", "2i", 0.1456, 0.5286, 0.3138], ["N", "2i", 0.1697, 0.6152, 0.9612], ["N", "2i", 0.1743, 0.2759, 0.5546], ["N", "2i", 0.1848, 0.8402, 0.679], ["N", "2i", 0.2466, 0.328, 0.4621], ["N", "2i", 0.2973, 0.9539, 0.7177], ["N", "2i", 0.3522, 0.3212, 0.1833], ["H", "2i", -0.0009, 0.0077, 0.2988], ["H", "2i", 0.0273, -0.0052, 0.1266], ["H", "2i", 0.0584, 0.545, 0.3834], ["H", "2i", 0.1115, 0.5499, 0.2185], ["H", "2i", 0.1577, 0.8358, 0.214], ["H", "2i", 0.2641, 0.0142, 0.3579], ["H", "2i", 0.2595, 0.1878, 0.9601], ["H", "2i", 0.2784, 0.7794, 0.4065], ["H", "2i", 0.2789, 0.4019, 0.0074], ["H", "2i", 0.2875, 0.9825, 0.027], ["H", "2i", 0.3297, 0.6366, 0.4856], ["H", "2i", 0.3839, 0.6479, 0.1683], ["H", "2i", 0.4253, 0.9439, 0.1406], ["H", "2i", 0.454, 0.3309, 0.9835], ["H", "2i", 0.4174, 0.5123, 0.7967], ["H", "2i", 0.472, 0.2258, 0.3164], ["H", "2i", 0.4542, 0.7796, 0.8584], ["H", "2i", 0.4663, 0.2539, 0.6829], ["H", "2i", 0.5024, 0.4788, 0.3731]], "relaxed_in": "r²SCAN+rVV10", "starting_structure": "a measured one from the Crystallography Open Database"}, "values": {"band_gap_eV": 3.57, "gap_type": "indirect, but nearly direct", "valence_top_at": "zone-boundary point k = (0.5, 0, −0.5)", "conduction_bottom_at": "zone-boundary point k = (0, 0.5, −0.5)", "least_direct_gap_eV": 3.6, "least_direct_gap_at": "zone-boundary point k = (0, 0.5, −0.5)", "band_gap_with_spin_orbit_eV": 3.57}, "ground_state": {"method": "r²SCAN+rVV10", "program": "dft", "energy_above_hull_meV_per_atom": 235, "band_gap_eV": 2.09, "magnetic_order": "none"}, "notes_on_the_results": {"notes": ["Spin–orbit coupling doesn't change the gap in r²SCAN on this structure, and so is taken not to change HSE06's.", "The remaining notes are on the crystal's structure and ground state.", "Its volume ends 6% smaller than in the measured structure from which it began. The calculation leaves out thermal and zero-point expansion."]}, "run_times": {"this_property": ["HSE06 single point with band energies (78 atoms, 18 k-points, bands at 7 k-points): 54 s on 32 vCPUs (Intel Xeon).", "r²SCAN single point, 2 runs (78 atoms): 7 s (18 k-points) and 21 s (72 k-points) on 16 vCPUs (AMD EPYC).", "r²SCAN single point with band energies, 2 runs (78 atoms, 18 k-points): 19 s (bands at 59 k-points) and 2.4 min (bands at 98 k-points) on 16 vCPUs.", "r²SCAN+SOC single point with band energies (78 atoms, 18 k-points, with a search for the band edges over many further k-points): 54 s on 16 vCPUs (Intel Xeon).", "Together these used 94 vCPU-minutes.", "Of these, the runs added for a study of the band edges with spin–orbit coupling (methods run: r²SCAN, r²SCAN+SOC) used 65 vCPU-minutes.", "A calculation may also rest on runs that weren't added for it."]}}